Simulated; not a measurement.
{"formula": "Ca3Pd2In9", "space_group": "Immm", "property": "relaxed structure and formation energy", "method": {"name": "r²SCAN", "program": "dft", "known_error": "On alloys and other crystals with few anions or none in our tests, it missed measured formation enthalpies by 0.05 eV per atom and volumes by 1.5% on average. Its competing phases and elements may have used any of our builds. Put on one zero, their energies agreed within 0.13 meV per atom in nine of ten, but about one magnetic run in fifty ended in another state."}, "notes": ["A learned potential took the relaxation's first steps, and DFT finished it. No distortion of lower symmetry was looked for, except any that an order of spins or orbitals brings, so the crystal may be unstable against one.", "The hull is built from a list of measured and predicted phases of these elements, in the same method. Most of those were relaxed by a learned potential and then loosely by DFT, which in a few left the potential's cell as it was.", "In our tests the cohesive energies of 22 transition metals missed by 0.4 eV per atom on average, and a compound carries its elements' errors in proportion.", "The states at the Fermi level are averaged over about 0.1 eV.", "A label such as Ca1 counts that element's sites, in the structure's order.", "The formation energy is relative to fcc Ca, fcc Pd (ferromagnetic in r²SCAN, unlike the real metal; the moments lower that metal by about 10 meV per Pd atom) and tetragonal In.", "Our list of phases has no other structure of this formula, so none was compared."], "values": {"formation_energy_eV_per_atom": -0.529, "energy_above_hull_meV_per_atom": 51, "cohesive_energy_eV_per_atom": 3.1, "band_gap_eV": 0.0, "states_at_fermi_level_per_eV_per_atom": 0.28, "unenhanced_sommerfeld_coefficient_mJ_per_K2_per_mol_of_atoms": 0.66, "density_g_per_cm3": 6.8, "volume_Å3_per_atom": 23.85, "magnetic_order": "none", "dimensions_of_bonding": 3, "is_polar": false, "nearest_neighbours_Å": {"In–In": 2.86, "Pd–In": 2.86, "Ca–Pd": 3.22, "Ca–In": 3.36}, "neighbours": {"Ca1": "12 In (8 at 3.36 and 4 at 3.57 Å) and 2 Ca at 4.02 Å", "Ca2": "2 Pd at 3.22 Å, 14 In at 3.39 to 4.04 Å and 1 Ca at 4.02 Å", "Pd": "8 In (2 at 2.86, 4 at 2.95 and 2 at 3.00 Å) and 2 Ca at 3.22 Å", "In1": "4 In at 2.92 Å, 4 Pd at 3.00 Å and 4 Ca at 3.49 Å", "In2": "4 In (2 at 2.86, 1 at 2.92 and 1 at 3.03 Å), 2 Pd at 2.95 Å and 4 Ca (2 at 3.39, 1 at 3.57 and 1 at 3.83 Å) [1 more In at 3.54 Å]", "In3": "4 In (2 at 2.86, 1 at 2.89 and 1 at 3.03 Å), 1 Pd at 2.86 Å and 4 Ca (2 at 3.36 and 2 at 3.43 Å)"}, "shortest_distances_of_other_pairs_Å": {"Pd–Pd": 3.79}, "lowest_mixture_of_other_formulas": [{"formula": "CaIn2", "space_group": "P6_3/mmc", "share_of_atoms": 0.643, "formation_energy_eV_per_atom": -0.594, "structure_is_from": "the Materials Project"}, {"formula": "Pd2In3", "space_group": "P-3m1", "share_of_atoms": 0.357, "formation_energy_eV_per_atom": -0.556, "structure_is_from": "the Materials Project"}], "energy_above_that_mixture_meV_per_atom": 51}, "structure": {"cell": {"a": 4.645, "b": 10.854, "c": 13.244}, "sites": [["Ca", "2a", 0, 0, 0], ["Ca", "4i", 0, 0, 0.3036], ["Pd", "4h", 0, 0.1746, 0.5], ["In", "2d", 0.5, 0, 0.5], ["In", "8l", 0, 0.2859, 0.1336], ["In", "8l", 0, 0.367, 0.3524]], "relaxed_in": "r²SCAN", "before_relaxation": {"source": "a calculated one from the Alexandria database", "space_group": "Immm", "cell": {"a": 4.723, "b": 10.857, "c": 13.301}, "sites": [["Ca", "2a", 0, 0, 0], ["Ca", "4i", 0, 0, 0.2997], ["Pd", "4h", 0, 0.1647, 0.5], ["In", "2d", 0.5, 0, 0.5], ["In", "8l", 0, 0.2868, 0.1366], ["In", "8l", 0, 0.3657, 0.358]]}}, "notes_on_the_results": {"notes": ["No moments survive from a start with parallel spins."]}, "run_times": {"relaxation_and_ground_state": ["The learned potential PET-MAD, first guess at the structure, which DFT may not use (14 atoms): 9 s on 4 vCPUs (Intel Xeon).", "r²SCAN single point, 3 runs (14 atoms): from 17 s (96 k-points, light settings) to 34 s (96 k-points, spin-polarised, light settings) on 4 vCPUs (Intel Xeon), summing to 82 s.", "r²SCAN single point (14 atoms, 288 k-points): 18 s on 16 vCPUs (Intel Xeon).", "r²SCAN relaxation (14 atoms, 135 k-points, 4 steps): 18 s on 16 vCPUs (Intel Xeon).", "r²SCAN single point with band energies (14 atoms, 135 k-points, bands at 126 k-points): 60 s on 16 vCPUs (Intel Xeon).", "Together these used 32 vCPU-minutes."]}}